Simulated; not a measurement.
{"formula": "Ba3Bi2MnO9", "space_group": "P-3m1", "property": "Bader charges", "method": {"name": "r²SCAN+U (U = 1.7 eV on Mn), with Bader's analysis of the density", "program": "our DFT code", "known_error": "In our tests on over 100 crystals, our DFT code's and VASP's mean charges of an element differed by 0.01 e in the median, and by about 0.3 e at most, in perchlorates, where our DFT code's match a calculation with all the electrons."}, "notes": ["A Bader charge is not an oxidation state: in a salt it's usually smaller, and in an alloy it also counts how the atoms share the space.", "Our own script averages the atoms' charges, and gives any maximum of the density on a bond between two like atoms of a non-metal or metalloid to those atoms.", "Electrons between the atoms, as in an electride, count as an atom's unless the density has a maximum there.", "The values leave out spin–orbit coupling.", "The remaining notes are on the crystal's structure and ground state.", "A non-collinear magnetic order, of which none was calculated, may be lower.", "r²SCAN+U can choose the wrong magnetic order, or give one to a crystal that really has none."], "caution": "The crystal's structure or ground state is in some doubt; see the notes after the results.", "values": {"mean_charges_e": {"Ba": 1.59, "Bi": 2.33, "Mn": 1.89, "O": -1.26}, "mean_basin_volumes_Å3": {"Ba": 22.6, "Bi": 13.2, "Mn": 7.5, "O": 13.5}}, "structure": {"cell": {"a": 5.937, "c": 7.298}, "sites": [["Ba", "1a", 0, 0, 0], ["Ba", "2d", "1/3", "2/3", 0.3386], ["Bi", "2d", "1/3", "2/3", 0.8199], ["Mn", "1b", 0, 0, 0.5], ["O", "3e", 0.5, 0, 0], ["O", "6i", 0.1585, 0.8415, 0.6577]], "relaxed_in": "r²SCAN+U (U = 1.7 eV on Mn)", "starting_structure": "a calculated one from the Open Quantum Materials Database"}, "ground_state": {"method": "r²SCAN+U", "program": "our DFT code", "energy_above_hull_meV_per_atom": 41, "magnetic_order": "antiferromagnetic"}, "notes_on_the_results": {"notes": ["The remaining notes are on the crystal's structure and ground state.", "The crystal's relaxation began in space group P-3c1 with 30 atoms in the primitive cell, and ended within 0.03 Å of the higher symmetry of space group P-3m1.", "In its magnetic order, a distortion strains the crystal by up to 0.3% and shifts atoms by up to 0.03 Å, which is averaged out in the structure that is given.", "The crystal comes out as a metal with its U, which suits insulators: a U favours moments, and an order of charges or orbitals that would open a gap can be missed."]}, "run_times": {"this_property": ["Our DFT code, r²SCAN+U single point with Bader charges (60 atoms, 144 k-points, spin-polarised): 4.2 min on 32 vCPUs (AMD EPYC)."]}}